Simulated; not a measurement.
{"series": "Loss of OiPr from MCp(OiPr)3 as a radical, in the gas", "what_changes": "the central atom, M", "about": "These values are gathered from the members' own records, and the series may have further members that aren't given here. A pair of members is compared in the methods that have both. The methods disagree on it if two put it in opposite orders, each by more than any stated margin, and it's otherwise too close to tell if one is within that margin. Signs are counted likewise. A percentage is null where the mean size is within the margin. Agreement between methods doesn't show that they're right.", "quantities": [{"quantity": "the reaction's enthalpy at 298 K, in kJ/mol", "methods_and_checks": ["Single points, in Gaussian bases, on PBE0-D3(BJ) structures, with shared vibrational and spin–orbit terms. CCSD(T) is in a triple-zeta basis, with MP2's correction to quadruple zeta. A member may never have been made. The check that follows covers only the members that are marked as within it. On 30 measured transition metals' bond enthalpies (nearly all to F, Cl or methyl, and none of them to Zr or Hf), ωB97M-V is off by a mean of 18 kJ/mol (4.8%), and passes the marks that were set beforehand."], "members": [{"member": "TiCp(OiPr)3", "ωB97M-V": 342.9, "PBE0-D3(BJ)": 341.3, "r²SCAN-D4": 365.7, "ωB97M(2)": 371.6}, {"member": "ZrCp(OiPr)3", "ωB97M-V": 451.0, "PBE0-D3(BJ)": 433.9, "r²SCAN-D4": 431.6, "ωB97M(2)": 455.9}, {"member": "HfCp(OiPr)3", "ωB97M-V": 475.4, "PBE0-D3(BJ)": 454.7, "r²SCAN-D4": 453.1, "ωB97M(2)": 479.4}], "agreement": {"margin": 4.0, "all methods": {"on_each_member's_sign": {"agree": 3, "disagree": 0}, "on_each_pair's_order": {"agree": 3, "disagree": 0}}, "PBE0-D3(BJ) against ωB97M-V": {"on_each_member's_sign": {"agree": 3, "disagree": 0}, "on_each_pair's_order": {"agree": 3, "disagree": 0}, "mean_difference": -13.1, "mean_absolute_difference_as_percent_of_the_mean_size": 3.1, "mean_absolute_difference_in_changes_between_members_as_percent_of_their_mean_size": 14.4}, "r²SCAN-D4 against ωB97M-V": {"on_each_member's_sign": {"agree": 3, "disagree": 0}, "on_each_pair's_order": {"agree": 3, "disagree": 0}, "mean_difference": -6.3, "mean_absolute_difference_as_percent_of_the_mean_size": 5.1, "mean_absolute_difference_in_changes_between_members_as_percent_of_their_mean_size": 34.0}, "ωB97M(2) against ωB97M-V": {"on_each_member's_sign": {"agree": 3, "disagree": 0}, "on_each_pair's_order": {"agree": 3, "disagree": 0}, "mean_difference": 12.5, "mean_absolute_difference_as_percent_of_the_mean_size": 3.0, "mean_absolute_difference_in_changes_between_members_as_percent_of_their_mean_size": 18.6}}}, {"quantity": "the length of the bond that breaks, in Å", "methods_and_checks": ["Relaxed in PBE0-D3(BJ), in the DFT code. On 33 measured gas-phase bond lengths, PBE0-D3(BJ) is off by a mean of 0.009 Å (0.5%), and passes the marks that were set beforehand."], "members": [{"member": "TiCp(OiPr)3", "PBE0-D3(BJ)": 1.829}, {"member": "ZrCp(OiPr)3", "PBE0-D3(BJ)": 1.935}, {"member": "HfCp(OiPr)3", "PBE0-D3(BJ)": 1.927}]}]}